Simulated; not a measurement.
{"formula": "Ba4Hf3O10", "space_group": "I4/mmm", "property": "point defect", "of": {"defect": "interstitial H"}, "method": {"name": "DD-RSH-CAM supercell at one k-point, with the atoms held where r²SCAN left them after a search in PBEsol, and corrected for its size", "program": "VASP 6.6.1, with our DFT code for the band gap and the permittivities, and pydefect 0.10.1 for the correction", "known_error": "Hydrogen's levels were 0.13 eV from measured ones on average in eight semiconductors, though in wide gaps it came out deep where a shallow state is also seen."}, "notes": ["Charges from +1 to −1 were calculated, in a supercell of 85 atoms whose images lie 9.3 Å apart. There, at one mean-value k-point, away from Γ, VASP relaxed eleven defect structures with PBEsol, and then, with r²SCAN, the best at each charge that the defect held. A relaxation stops, often at its first step in the second functional, once it is predicted to gain under 4 meV more in the first or 8 meV in the second, and that gain is counted. One that runs out of steps may have up to 50 meV left. The size correction (after Kumagai and Oba) uses a static permittivity of 24 to 35 by axis.", "Only its likeliest places were calculated, so a lower one may have been missed. Only the nearest neighbours are listed, so longer bonds may be left out.", "The remaining notes are on the crystal's structure and ground state.", "The gap in r²SCAN is typically 20 to 30% too narrow, by our tests."], "structure": {"cell": {"a": 4.175, "c": 30.163}, "sites": [["Ba", "4e", 0, 0, 0.2963], ["Ba", "4e", 0, 0, 0.4312], ["Hf", "2a", 0, 0, 0], ["Hf", "4e", 0, 0, 0.1394], ["O", "4c", 0, 0.5, 0], ["O", "4e", 0, 0, 0.0693], ["O", "4e", 0, 0, 0.2082], ["O", "8g", 0, 0.5, 0.1386]], "relaxed_in": "r²SCAN", "starting_structure": "a calculated one from the Alexandria database"}, "values": {"host_band_gap_eV": 6.43, "stable_charges": [1, -1], "transition_levels": [{"charges": "+1/-1", "above_valence_band_eV": 4.22, "below_conduction_band_eV": 2.21}]}, "ground_state": {"method": "r²SCAN", "program": "our DFT code", "energy_above_hull_meV_per_atom": 0, "magnetic_order": "none"}, "notes_on_the_results": {"notes": ["VASP then ran DD-RSH-CAM on four of the defect's structures and on the perfect cell, with the atoms held. Those are the states that were stable in r²SCAN or might become so, and the hybrid hasn't tested any other charge. The valence-band top is the perfect cell's highest level, moved by r²SCAN's step from its k-point to the true top, and the gap of 6.4 eV is DD-RSH-CAM's by our DFT code. These values leave out spin–orbit coupling, which narrows the ground state's gap by 0.04 eV. DD-RSH-CAM's share of exact exchange falls from 100% at short range to 24% at long range, which is the inverse of the crystal's electronic permittivity, and is half way between at 0.3 Å. Where a band edge is made of d levels whose shell isn't full, DD-RSH-CAM's gap can be far too wide: by 1 to 3 eV in the monoxides from MnO to NiO (Liu et al., 2020, J. Phys.: Condens. Matter 32, 015502). In our tests it is 0.7 eV too wide in TiO₂, whose shell is empty, and in LiCoO₂, whose cobalt has no moment, it is 6.5 eV where HSE06 gives 4.2.", "As the Fermi level rises through the gap, the defect's charge goes from +1 to −1. (+1/−1) lies 4.22 eV above the valence-band top and 2.21 eV below the conduction-band bottom. It takes more than one electron at once (negative U), and there the charge 0 lies 1.10 eV higher.", "Counting from the valence-band top, the study from r²SCAN's energies, in HSE06's gap of 5.2 eV, has (+1/−1) at 3.25 eV. That puts (+1/−1) 1.94 eV below HSE06's conduction-band bottom.", "At a charge of +1, it has 1 O at 0.96 Å. At a charge of −1, it has 4 Ba at 2.46 Å and 4 O at 2.70 Å."]}, "run_times": {"this_property": ["Our DFT code, r²SCAN DFPT permittivity and Born charges with their ground state (17 atoms, 49 k-points, further k-points of its own for the field's response): 30 s on 16 vCPUs (Intel Xeon).", "Our DFT code, RPA@r²SCAN dielectric matrix at one q-point with its ground state (17 atoms, 9 k-points, 1,097 empty bands, 150 eV screening cutoff): 41 s on 16 vCPUs (AMD EPYC).", "Our DFT code, DD-RSH-CAM single point (17 atoms, 25 k-points): 45 s on 16 vCPUs (AMD EPYC).", "Our DFT code, DD-RSH-CAM's screened stand-in single point with band energies (17 atoms, 25 k-points, bands at 3 k-points): 94 s on 16 vCPUs (AMD EPYC).", "Our DFT code, r²SCAN single point (17 atoms, 49 k-points): 12 s on 4 vCPUs (AMD EPYC).", "Our DFT code, HSE06 single point with band energies (17 atoms, 25 k-points, bands at 3 k-points): 51 s on 16 vCPUs (AMD EPYC).", "Our DFT code, r²SCAN single point with band energies (17 atoms, 81 k-points, bands at 4 k-points): 15 s on 4 vCPUs (AMD EPYC).", "Our DFT code, r²SCAN DFPT Γ-point phonons, permittivity and Born charges with their ground state (17 atoms, 49 k-points, further k-points of its own for the field's response): 48 s on 16 vCPUs (AMD EPYC).", "pydefect, finite-size charge corrections, 19 runs: 2 to 5 s each on 4 vCPUs (AMD EPYC), summing to 52 s.", "Its runs, timed or not, include those on the perfect crystal, and the semilocal search for the defect's structures."]}}